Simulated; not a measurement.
{"formula": "Fe2Ni", "space_group": "Cmcm", "property": "magnetocrystalline anisotropy and orbital moments", "method": {"name": "r²SCAN with spin–orbit coupling, in the projected form, by second variation, summed by tetrahedra", "program": "dft", "known_error": "On 20 ferromagnetic metals in our tests, given their measured structures and orders, it had the measured easy direction for 16 and the anisotropy constant within a factor of two for 10, but another order can reverse its sign. r²SCAN has no unique form for spins that can tilt. On 60 random magnets with small cells, in the DFT code but with smearing, older PAW data and coarser k-meshes, the spin–orbit part in its multicollinear form, which we trust less, differed from the projected form's by a median of 21%, and had the other sign for 6. In the projected form, second variation came within 10% of self-consistent runs for 56 of the 58 of those that had both."}, "notes": ["These values belong to the calculated collinear order, which may well not be the real one, and another order would have others.", "The anisotropy field is 2K/M, the magnetic hardness is √(K/μ₀M²), and the bound on the energy product is for a coercivity as large as that field.", "The anisotropy is for 0 K, and includes the dipolar energy. We haven't tested the orbital moments against measurements.", "An element's sites are numbered as they come in the structure.", "The remaining notes are on the crystal's structure and ground state.", "r²SCAN puts the magnetic metals Cr, Fe and Co too low in energy beside many of their compounds, so one that has been made can seem unstable, most of all where that element is among its competing phases.", "r²SCAN can give a metal moments that are too large, or that the real one lacks, and can choose the wrong order."], "structure": {"cell": {"a": 2.683, "b": 12.537, "c": 4.132}, "sites": [["Fe", "4c", 0, 0.0774, 0.25], ["Fe", "4c", 0, 0.745, 0.25], ["Ni", "4c", 0, 0.4077, 0.25]], "relaxed_in": "r²SCAN", "starting_structure": "a calculated one from the Alexandria database"}, "values": {"anisotropy_constant_MJ_per_m3": 0.97, "anisotropy_energy_meV_per_magnetic_atom": 0.07, "easy_axis": "a", "hard_axis": "c", "direction_is_clear_of_the_k_point_error": true, "anisotropy_field_T": 1.1, "magnetic_hardness_parameter": 0.5, "bound_on_the_energy_product_kJ_per_m3": 956, "spin_magnetisation_T": 2.19, "orbital_moments_μB": {"spins along a": {"Fe1": 0.05, "Fe2": 0.045, "Ni": 0.056}, "spins along b": {"Fe1": 0.053, "Fe2": 0.052, "Ni": 0.058}}}, "ground_state": {"method": "r²SCAN", "program": "dft", "energy_above_hull_meV_per_atom": 61, "magnetic_order": "ferromagnetic"}, "notes_on_the_results": {"notes": ["Spin–orbit coupling is added to the collinear state by second variation. In r²SCAN the spin moments within atomic spheres are Fe1 3.05, Fe2 2.86, Ni 0.93 μB. The magnetic atoms are taken to be those of Fe1, Fe2 and Ni.", "The easiest direction is a. Spins along b cost 0.070 meV per magnetic atom more, and along c, the hardest, 0.099. The barrier between the first two is K = 0.97 MJ/m³, to within about 0.03 from the k-points and how they are summed.", "In meV per magnetic atom, the energy along b less that along a is made of +0.061 from spin–orbit coupling in second variation with smearing, +0.002 from removing the smearing and +0.007 from the dipolar fields between the atoms (without a sample's shape). Half the change in each element's spin–orbit energy is Fe −0.030, Ni +0.090. That splits what two elements cause together equally between them, and would add up to the first part if second order were exact.", "Orbital moments are means over a site's atoms, projected on orthogonalised (Löwdin) atomic orbitals, in second variation, and positive where parallel to the atom's spin.", "The dipolar part is summed over the spin density of the run without spin–orbit coupling. It leaves out each atom's field on itself, taking an atom to be all the points that lie nearest to it.", "In its projected form, r²SCAN sees the spin density only along the direction that is being tested, so a tilt of the spins away from that direction has no exchange field.", "The finest k-mesh has 5,400 points. The directions' energies are summed on it by tetrahedra, which have no smearing but converge more slowly with the k-mesh. The density, the spin and orbital moments and the elements' shares have a Gaussian smearing of 0.1 eV. The PAW data and the cutoff, of 561 eV, are the defaults of the DFT code.", "The remaining notes are on the crystal's structure and ground state.", "Another structure of this formula, one from Alexandria in space group Cmcm too, with much the same sites, lies 24 meV per atom below the crystal."]}, "run_times": {"this_property": ["r²SCAN single point (6 atoms, 675 k-points, spin-polarised): 34 s on 4 vCPUs (Intel Xeon).", "NumPy and SciPy, dipolar sum over the spin density: 5 s on 4 vCPUs (Intel Xeon).", "r²SCAN single point with force-theorem magnetic anisotropy, continued from the converged state (6 atoms, 675 k-points, 5,400-point k-mesh for the non-self-consistent bands, spin-polarised): 6.4 min on 4 vCPUs (Intel Xeon).", "Together these used 28 vCPU-minutes."]}}